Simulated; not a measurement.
{"formula": "Au6Zn6Ga", "space_group": "P6/mmm", "property": "electric field gradients and quadrupole couplings", "method": {"name": "r²SCAN", "program": "dft", "known_error": "These runs use's own PAW data, which differ from the ground state's."}, "notes": ["The gradients are for atoms at rest. Vzz is the tensor's principal value of largest size. A coupling is the size of eQVzz/h, for the isotope's tabulated quadrupole moment Q (Stone, IAEA, INDC(NDS)-0833, 2021). A site's number counts its element's sites in the structure's order.", "Spin–orbit coupling is left out, which can move the gradients at and beside Au. In our tests it moved some heavy elements' by next to nothing, and Bi's in Bi₂Se₃ by over half."], "caution": "Some of these results are doubtful; see the notes after them.", "structure": {"cell": {"a": 5.23, "c": 8.971}, "sites": [["Au", "2c", "1/3", "2/3", 0], ["Au", "2d", "1/3", "2/3", 0.5], ["Au", "2e", 0, 0, 0.3355], ["Zn", "6i", 0.5, 0, 0.2495], ["Ga", "1a", 0, 0, 0]], "relaxed_in": "r²SCAN", "starting_structure": "a calculated one from the Alexandria database"}, "values": {"sites": {"Au1": {"Vzz_1e21_V_per_m2": -13.9, "asymmetry": 0.0, "Vzz_axis": "along c", "isotope": "197Au", "quadrupole_coupling_size_MHz": 183, "highest_NQR_line_MHz": 91.7}, "Au2": {"Vzz_1e21_V_per_m2": -7.71, "asymmetry": 0.0, "Vzz_axis": "along c", "isotope": "197Au", "quadrupole_coupling_size_MHz": 102, "highest_NQR_line_MHz": 51.0}, "Au3": {"Vzz_1e21_V_per_m2": 5.68, "asymmetry": 0.0, "Vzz_axis": "along c (along its bonds to Au and Ga)", "isotope": "197Au", "quadrupole_coupling_size_MHz": 75.2, "highest_NQR_line_MHz": 37.6}, "Zn": {"Vzz_1e21_V_per_m2": 2.33, "asymmetry": 0.53, "isotope": "67Zn", "quadrupole_coupling_size_MHz": 6.87, "highest_NQR_line_MHz": 1.96}, "Ga": {"Vzz_1e21_V_per_m2": 1.64, "asymmetry": 0.0, "isotope": "69Ga", "quadrupole_coupling_size_MHz": 6.78, "highest_NQR_line_MHz": 3.39}}}, "ground_state": {"method": "r²SCAN", "program": "dft", "energy_above_hull_meV_per_atom": 93, "magnetic_order": "none"}, "notes_on_the_results": {"notes": ["At Au1, a coarser mesh of k-points changes the gradient by 8%.", "By Löwdin's projections in the DFT code, Au1's d orbitals hold 9.73 electrons, and dxy + dx²−y² − (dxz + dyz)/2 − dz² is +0.01, with z along the axis of Vzz; Au2's d orbitals hold 9.80 electrons, and dxy + dx²−y² − (dxz + dyz)/2 − dz² is +0.04, with z along the axis of Vzz; Au3's d orbitals hold 9.78 electrons, and dxy + dx²−y² − (dxz + dyz)/2 − dz² is 0.00, with z along the axis of Vzz. These counts move charge from anions to cations, so they compare only between sites with like neighbours, and to about 0.03 electron. A positive imbalance makes Vzz more positive, but uneven p orbitals, which aren't counted, often outweigh it.", "The gradient at Au1, Au2 and Au3 is less sure than the known error says. Those of linear gold(I) were 11 to 38% too small, and those of square-planar gold(III) up to 1.9 mm/s off, most of all where the measured one is near zero.", "At Zn and Ga, a coarser mesh of k-points may change the gradient by up to a quarter, or by 0.04 × 10²¹ V/m² where it is small."]}, "run_times": {"this_property": ["r²SCAN single point with electric field gradients (13 atoms, 1,008 k-points): 17 s on 4 vCPUs (Intel Xeon).", "r²SCAN single point with electric field gradients on a coarser k-mesh as a check (13 atoms, 600 k-points): 73 s on 4 vCPUs (Intel Xeon).", "r²SCAN single point (13 atoms, 600 k-points): 65 s on 4 vCPUs (Intel Xeon).", "Together these used 10 vCPU-minutes."]}}